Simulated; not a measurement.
{"series": "Ions by the loss of CO from M(Me-amd)(CO)2, in the gas", "what_changes": "the central atom, M", "about": "These values are gathered from the members' own records, and the series may have further members that aren't given here. A pair of members is compared in the methods that have both. The methods disagree on it if two put it in opposite orders, each by more than any stated margin, and it's otherwise too close to tell if one is within that margin. Signs are counted likewise. A percentage is null where the mean size is within the margin. Agreement between methods doesn't show that they're right.", "quantities": [{"quantity": "the threshold at 0 K of dissociative ionisation, in eV", "methods_and_checks": ["A threshold is the least energy that an electron has to bring for the parts at rest, with no barrier or resonance calculated, and a negative one means that the step gives out energy. Single points in PySCF, in a triple-zeta basis with diffuse functions (quadruple zeta for CCSD(T)), on ωB97X-D3(BJ) structures, with a shared spin–orbit shift and, unless the value is vertical, zero-point energy. A member may never have been made. Each ion has the lowest form that any start reached. Other isomers weren't searched for, and may lie lower. The check that follows covers only the members that are marked as within it. On 16 measured thresholds of dissociative ionisation (of halomethanes, three hydrides and three carbonyls), ωB97M-V is off by a mean of 0.25 eV (2.1%), which passes the limit of 3% that was set beforehand, as do its trends."], "members": [{"member": "e⁻ + Ru(Me-amd)(CO)2 → Ru(Me-amd)(CO)⁺ + CO + 2 e⁻", "note": "ωB97M-V lies 0.30 eV outside the other functionals' range for this value, so the main value is unsure. In smaller compounds of transition metals where it did so, CCSD(T) usually lay towards the others.", "ωB97M-V": 8.57, "PBE0-D3(BJ)": 8.87, "r²SCAN-D4": 9.03, "B2GP-PLYP-D3(BJ)": 9.05}, {"member": "e⁻ + Rh(Me-amd)(CO)2 → Rh(Me-amd)(CO)⁺ + CO + 2 e⁻", "ωB97M-V": 8.84, "PBE0-D3(BJ)": 9.08, "r²SCAN-D4": 9.24, "B2GP-PLYP-D3(BJ)": 9.34}, {"member": "e⁻ + Ir(Me-amd)(CO)2 → Ir(Me-amd)(CO)⁺ + CO + 2 e⁻", "ωB97M-V": 9.41, "PBE0-D3(BJ)": 9.71, "r²SCAN-D4": 9.79, "B2GP-PLYP-D3(BJ)": 9.85}], "agreement": {"margin": 0.05, "all methods": {"on_each_member's_sign": {"agree": 3, "disagree": 0}, "on_each_pair's_order": {"agree": 3, "disagree": 0}}, "PBE0-D3(BJ) against ωB97M-V": {"on_each_member's_sign": {"agree": 3, "disagree": 0}, "on_each_pair's_order": {"agree": 3, "disagree": 0}, "mean_difference": 0.28, "mean_absolute_difference_as_percent_of_the_mean_size": 3.1, "mean_absolute_difference_in_changes_between_members_as_percent_of_their_mean_size": 7.1}, "r²SCAN-D4 against ωB97M-V": {"on_each_member's_sign": {"agree": 3, "disagree": 0}, "on_each_pair's_order": {"agree": 3, "disagree": 0}, "mean_difference": 0.413, "mean_absolute_difference_as_percent_of_the_mean_size": 4.6, "mean_absolute_difference_in_changes_between_members_as_percent_of_their_mean_size": 9.5}, "B2GP-PLYP-D3(BJ) against ωB97M-V": {"on_each_member's_sign": {"agree": 3, "disagree": 0}, "on_each_pair's_order": {"agree": 3, "disagree": 0}, "mean_difference": 0.473, "mean_absolute_difference_as_percent_of_the_mean_size": 5.3, "mean_absolute_difference_in_changes_between_members_as_percent_of_their_mean_size": 7.1}}}, {"quantity": "the threshold at 0 K of dissociative attachment, with the electron on what remains, in eV", "methods_and_checks": ["A threshold is the least energy that an electron has to bring for the parts at rest, with no barrier or resonance calculated, and a negative one means that the step gives out energy. Single points in PySCF, in a triple-zeta basis with diffuse functions (quadruple zeta for CCSD(T)), on ωB97X-D3(BJ) structures, with a shared spin–orbit shift and, unless the value is vertical, zero-point energy. A member may never have been made. Each ion has the lowest form that any start reached. Other isomers weren't searched for, and may lie lower. Thresholds of attachment aren't checked against measurements."], "members": [{"member": "e⁻ + Ru(Me-amd)(CO)2 → Ru(Me-amd)(CO)⁻ + CO", "ωB97M-V": 1.21, "PBE0-D3(BJ)": 1.49, "r²SCAN-D4": 1.5, "B2GP-PLYP-D3(BJ)": 1.33}, {"member": "e⁻ + Rh(Me-amd)(CO)2 → Rh(Me-amd)(CO)⁻ + CO", "ωB97M-V": 0.97, "PBE0-D3(BJ)": 1.19, "r²SCAN-D4": 1.25, "B2GP-PLYP-D3(BJ)": 1.1}, {"member": "e⁻ + Ir(Me-amd)(CO)2 → Ir(Me-amd)(CO)⁻ (rearranged) + CO", "note": "Ir(Me-amd)(CO)⁻ has 1 stretched or broken Ir–N bond (3.08 Å). So this value isn't comparable with an intact ion's.", "ωB97M-V": 1.38, "PBE0-D3(BJ)": 1.76, "r²SCAN-D4": 1.8, "B2GP-PLYP-D3(BJ)": 1.66}], "agreement": {"margin": 0.05, "all methods": {"on_each_member's_sign": {"agree": 3, "disagree": 0}, "on_each_pair's_order": {"agree": 3, "disagree": 0}}, "PBE0-D3(BJ) against ωB97M-V": {"on_each_member's_sign": {"agree": 3, "disagree": 0}, "on_each_pair's_order": {"agree": 3, "disagree": 0}, "mean_difference": 0.293, "mean_absolute_difference_as_percent_of_the_mean_size": 24.7, "mean_absolute_difference_in_changes_between_members_as_percent_of_their_mean_size": 39.0}, "r²SCAN-D4 against ωB97M-V": {"on_each_member's_sign": {"agree": 3, "disagree": 0}, "on_each_pair's_order": {"agree": 3, "disagree": 0}, "mean_difference": 0.33, "mean_absolute_difference_as_percent_of_the_mean_size": 27.8, "mean_absolute_difference_in_changes_between_members_as_percent_of_their_mean_size": 34.1}, "B2GP-PLYP-D3(BJ) against ωB97M-V": {"on_each_member's_sign": {"agree": 3, "disagree": 0}, "on_each_pair's_order": {"agree": 3, "disagree": 0}, "mean_difference": 0.177, "mean_absolute_difference_as_percent_of_the_mean_size": 14.9, "mean_absolute_difference_in_changes_between_members_as_percent_of_their_mean_size": 39.0}}}]}